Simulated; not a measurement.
{"formula": "RhAu4Zn5", "space_group": "P4/mmm", "property": "electric field gradients and quadrupole couplings", "method": {"name": "r²SCAN", "program": "dft", "known_error": "These runs use's own PAW data, which differ from the ground state's."}, "notes": ["The gradients are for atoms at rest. Vzz is the tensor's principal value of largest size. A coupling is the size of eQVzz/h, for the isotope's tabulated quadrupole moment Q (Stone, IAEA, INDC(NDS)-0833, 2021). A site's number counts its element's sites in the structure's order.", "Spin–orbit coupling is left out, which can move the gradients at and beside Au. In our tests it moved some heavy elements' by next to nothing, and Bi's in Bi₂Se₃ by over half."], "caution": "Some of these results are doubtful; see the notes after them.", "structure": {"cell": {"a": 3.062, "c": 16.144}, "sites": [["Rh", "1a", 0, 0, 0], ["Au", "2g", 0, 0, 0.1905], ["Au", "2g", 0, 0, 0.3975], ["Zn", "1d", 0.5, 0.5, 0.5], ["Zn", "2h", 0.5, 0.5, 0.0875], ["Zn", "2h", 0.5, 0.5, 0.2939]], "relaxed_in": "r²SCAN", "starting_structure": "a calculated one from the Alexandria database"}, "values": {"sites": {"Rh": {"Vzz_1e21_V_per_m2": 2.68, "asymmetry": 0.0}, "Au1": {"Vzz_1e21_V_per_m2": -3.96, "asymmetry": 0.0, "Vzz_axis": "along c", "isotope": "197Au", "quadrupole_coupling_size_MHz": 52.4, "highest_NQR_line_MHz": 26.2}, "Au2": {"Vzz_1e21_V_per_m2": 5.72, "asymmetry": 0.0, "Vzz_axis": "along c", "isotope": "197Au", "quadrupole_coupling_size_MHz": 75.7, "highest_NQR_line_MHz": 37.9}, "Zn1": {"Vzz_1e21_V_per_m2": null}, "Zn2": {"Vzz_1e21_V_per_m2": 1.04, "asymmetry": 0.0, "isotope": "67Zn", "quadrupole_coupling_size_MHz": 3.06, "highest_NQR_line_MHz": 0.917}, "Zn3": {"Vzz_1e21_V_per_m2": -0.47, "asymmetry": 0.0, "isotope": "67Zn", "quadrupole_coupling_size_MHz": 1.37, "highest_NQR_line_MHz": 0.412}}}, "ground_state": {"method": "r²SCAN", "program": "dft", "energy_above_hull_meV_per_atom": 21, "magnetic_order": "none"}, "notes_on_the_results": {"notes": ["In 10²¹ V/m², Vzz comes out as +0.1 (asymmetry 0.00) at Zn1. That isn't given as a value, since it changes much with the k-points.", "At Au1, a coarser mesh of k-points changes the gradient by 7%.", "By Löwdin's projections in the DFT code, Au1's d orbitals hold 9.79 electrons, and dxy + dx²−y² − (dxz + dyz)/2 − dz² is 0.00, with z along the axis of Vzz; Au2's d orbitals hold 9.79 electrons, and dxy + dx²−y² − (dxz + dyz)/2 − dz² is 0.00, with z along the axis of Vzz. These counts move charge from anions to cations, so they compare only between sites with like neighbours, and to about 0.03 electron. A positive imbalance makes Vzz more positive, but uneven p orbitals, which aren't counted, often outweigh it.", "The gradient at Au1 and Au2 is less sure than the known error says. Those of linear gold(I) were 11 to 38% too small, and those of square-planar gold(III) up to 1.9 mm/s off, most of all where the measured one is near zero.", "At Rh, Zn2 and Zn3, a coarser mesh of k-points may change the gradient by up to a quarter, or by 0.04 × 10²¹ V/m² where it is small."]}, "run_times": {"this_property": ["r²SCAN single point with electric field gradients (10 atoms, 2,646 k-points): 1.9 min on 4 vCPUs (Intel Xeon).", "r²SCAN single point with electric field gradients on a coarser k-mesh as a check (10 atoms, 1,350 k-points): 35 s on 4 vCPUs (Intel Xeon).", "r²SCAN single point (10 atoms, 576 k-points): 31 s on 4 vCPUs (AMD EPYC).", "Together these used 12 vCPU-minutes."]}}